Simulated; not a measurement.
{"formula": "Y4As3Te", "space_group": "P6_3/mmc", "property": "relaxed structure and formation energy", "method": {"name": "r²SCAN+rVV10", "program": "dft"}, "notes": ["A learned potential took the relaxation's first steps, and DFT finished it. No distortion of lower symmetry was looked for, except any that an order of spins or orbitals brings, so the crystal may be unstable against one.", "The values with spin–orbit coupling rest on a further run, with no atom moved. All the others leave it out.", "The hull is built from a list of measured and predicted phases of these elements, in the same method. Most of those were relaxed by a learned potential and then loosely by DFT, which in a few left the potential's cell as it was.", "In our tests the cohesive energies of 22 transition metals missed by 0.4 eV per atom on average, and a compound carries its elements' errors in proportion.", "The states at the Fermi level are averaged over about 0.1 eV.", "A label such as Y1 counts that element's sites, in the structure's order.", "The formation energy is relative to hcp Y (ferromagnetic in r²SCAN+rVV10, unlike the real metal; the moments lower that metal by about 40 meV per Y atom), grey As and trigonal Te."], "caution": "Some of these results are doubtful; see the notes after them.", "values": {"formation_energy_eV_per_atom": -1.823, "energy_above_hull_meV_per_atom": 0, "cohesive_energy_eV_per_atom": 5.46, "band_gap_eV": 0.0, "states_at_fermi_level_per_eV_per_atom": 0.22, "unenhanced_sommerfeld_coefficient_mJ_per_K2_per_mol_of_atoms": 0.52, "density_g_per_cm3": 5.75, "volume_Å3_per_atom": 25.56, "magnetic_order": "none", "formation_energy_with_spin_orbit_eV_per_atom": -1.821, "band_gap_with_spin_orbit_eV": 0.0, "states_at_fermi_level_with_spin_orbit_per_eV_per_atom": 0.22, "dimensions_of_bonding": 3, "is_polar": false, "nearest_neighbours_Å": {"Y–As": 2.83, "Y–Te": 3.15}, "neighbours": {"Y1": "3 As at 2.83 Å and 3 Te at 3.15 Å [YAs₃Te₃ octahedron, angles 82 to 95°]", "Y2": "6 As (3 at 2.88 and 3 at 2.94 Å) [YAs₆ octahedron]", "As1": "6 Y at 2.88 Å", "As2": "6 Y (3 at 2.83 and 3 at 2.94 Å)", "Te": "6 Y at 3.15 Å"}, "lowest_mixture_of_other_formulas": [{"formula": "Y6As5Te", "space_group": "C2/m", "share_of_atoms": 0.5, "formation_energy_eV_per_atom": -1.825, "structure_is_from": "Alexandria"}, {"formula": "Y3As2Te", "space_group": "P-3m1", "share_of_atoms": 0.5, "formation_energy_eV_per_atom": -1.81, "structure_is_from": "OQMD"}], "energy_above_that_mixture_meV_per_atom": -5}, "structure": {"cell": {"a": 4.15, "c": 27.417}, "sites": [["Y", "4e", 0, 0, 0.1755], ["Y", "4f", "1/3", "2/3", 0.0586], ["As", "2a", 0, 0, 0], ["As", "4f", "1/3", "2/3", 0.6209], ["Te", "2c", "1/3", "2/3", 0.25]], "relaxed_in": "r²SCAN+rVV10", "before_relaxation": {"source": "a guess, made by putting other elements into another crystal's structure, and relaxing or resizing it with learned potentials", "space_group": "P6_3/mmc", "cell": {"a": 4.163, "c": 27.685}, "sites": [["Y", "4e", 0, 0, 0.1758], ["Y", "4f", "1/3", "2/3", 0.0592], ["As", "2a", 0, 0, 0], ["As", "4f", "1/3", "2/3", 0.6212], ["Te", "2c", "1/3", "2/3", 0.25]]}}, "notes_on_the_results": {"notes": ["Through its 3 As and 3 Te, Y1 shares a face with 1 Y, edges with 9 Y, and corners with 9 Y (Y–As/Te–Y 135 to 177°). Through its 6 As, Y2 shares edges with 12 Y, and corners with 6 Y (Y–As–Y 177 to 180°).", "Learned potentials relaxed some other structures of this formula and put them higher, and DFT didn't calculate them, so one may still be lower. The nearest is in space group Pmmm, and is estimated to lie about 30 meV per atom higher.", "The relaxed crystal is itself among the listed phases, one built by analogy with a form of Y₄P₃Te.", "No lower state came from starting with parallel spins.", "Its electrons could fill whole bands, but these overlap the next by at least 1.72 eV."], "on_the_method": {"known_error": "On compounds with a large volume per atom in our tests, it missed measured formation enthalpies by 0.06 eV per atom and volumes by 1.7% on average. Its competing phases and elements may have used any of our builds. Put on one zero, their energies agreed within 0.13 meV per atom in nine of ten, but about one magnetic run in fifty ended in another state."}}, "run_times": {"relaxation_and_ground_state": ["The learned potential PET-MAD, first guess at the structure, which DFT may not use (16 atoms): 9 s on 4 vCPUs (AMD EPYC).", "r²SCAN+rVV10 single point, 2 runs (16 atoms): 19 s (162 k-points, light settings) and 20 s (36 k-points, spin-polarised) on 4 vCPUs (AMD EPYC).", "r²SCAN+rVV10 single point, 3 runs (16 atoms): from 11 s (162 k-points, spin-polarised, light settings) to 13 s (288 k-points) on 16 vCPUs (AMD EPYC), summing to 36 s.", "r²SCAN+rVV10 relaxation (16 atoms, 162 k-points, 5 steps): 15 s on 16 vCPUs (AMD EPYC).", "r²SCAN+rVV10 single point with band energies (16 atoms, 200 k-points, bands at 78 k-points): 19 s on 16 vCPUs (AMD EPYC).", "r²SCAN+rVV10 single point with density of states (16 atoms, 98 k-points, 784-point k-mesh for the density of states): 14 s on 16 vCPUs (AMD EPYC).", "r²SCAN+rVV10+SOC single point with density of states (16 atoms, 98 k-points, 784-point k-mesh for the density of states): 50 s on 16 vCPUs (AMD EPYC).", "Together these used 39 vCPU-minutes."]}}